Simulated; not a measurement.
{"formula": "BaHgF4", "space_group": "C2/c", "property": "band gap", "method": {"name": "HSE06, without phonons or spin–orbit coupling, but for the values that name the coupling", "program": "dft"}, "notes": ["HSE06's band edges were sought on its k-mesh, at points where the ground state's bands lie at or near their edges, and where its own levels pointed to a narrower gap. So a place that symmetry doesn't fix is usually taken from those bands, and is only rough.", "The change that spin–orbit coupling makes to the gap is from HSE06 made self-consistent with it.", "Coordinates of k are in the reciprocal axes of the conventional cell."], "structure": {"cell": {"a": 12.724, "b": 6.076, "c": 6.129, "beta": 114.15}, "sites": [["Ba", "4e", 0, 0.2335, 0.25], ["Hg", "4c", 0.25, 0.25, 0], ["F", "8f", 0.1155, 0.4375, 0.0257], ["F", "8f", 0.1393, 0.0327, 0.6444]], "relaxed_in": "r²SCAN", "starting_structure": "a calculated one from the Open Quantum Materials Database"}, "values": {"band_gap_eV": 4.49, "gap_type": "indirect", "valence_top_at": "near k = (0.75, 0, −0.15)", "conduction_bottom_at": "Γ", "least_direct_gap_eV": 4.54, "least_direct_gap_at": "Γ", "band_gap_with_spin_orbit_eV": 4.38, "least_direct_gap_with_spin_orbit_eV": 4.43}, "ground_state": {"method": "r²SCAN", "program": "dft", "energy_above_hull_meV_per_atom": 26, "band_gap_eV": 3.16, "band_gap_with_spin_orbit_eV": 3.06, "magnetic_order": "none"}, "notes_on_the_results": {"on_the_method": {"known_error": "In our tests on ten ionic halides to which it gave 4 to 6 eV, HSE06 was 1.1 to 2.6 eV narrower than the measured band gap."}}, "run_times": {"this_property": ["HSE06 single point with band energies, 2 runs (12 atoms): 6 s (16 k-points, bands at 2 k-points) and 9 s (3×3×3 k-mesh, bands at 6 k-points) on 16 vCPUs (AMD EPYC).", "HSE06+SOC single point with band energies (12 atoms, 16 k-points, bands at 2 k-points): 81 s on 16 vCPUs (Intel Xeon).", "Together these used 26 vCPU-minutes."]}}